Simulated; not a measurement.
{"formula": "Y8IrS3", "space_group": "P6_3mc", "property": "magnetic ground state among collinear orders", "method": {"name": "r²SCAN+rVV10", "program": "dft", "known_error": "On metals with no moment on V to Ni or in an f shell in our tests, it told rightly whether a magnet has a net moment or is an antiferromagnet in 4 of 7, gave moments to 7 of 18 that have no magnetic order, and made weak magnets' moments several times too large. Its competing phases and elements may have used any of our builds. Put on one zero, their energies agreed within 0.13 meV per atom in nine of ten, but about one magnetic run in fifty ended in another state."}, "notes": ["The moments are spins alone, and a site's is that within a sphere whose radius is about 0.4 of its atom's shortest bond.", "A label such as Y1 counts that element's sites, in the structure's order.", "The values with spin–orbit coupling rest on a further run, with no atom moved and the spins started along c. All the others leave it out.", "r²SCAN+rVV10 can give a metal moments that are too large, or that the real one lacks, and can choose the wrong order."], "caution": "Some of these results are doubtful; see the notes after them.", "structure": {"cell": {"a": 7.626, "c": 12.822}, "sites": [["Y", "2a", 0, 0, 0], ["Y", "2b", "1/3", "2/3", 0.2365], ["Y", "6c", 0.1618, 0.8382, 0.7437], ["Y", "6c", 0.4994, 0.5006, 0.503], ["Ir", "2b", "1/3", "2/3", 0.629], ["S", "6c", 0.1691, 0.8309, 0.3711]], "relaxed_in": "r²SCAN+rVV10", "starting_structure": "a calculated one from the Alexandria database"}, "values": {"magnetic_order": "ferromagnetic", "kind_of_order_is_decided_in_this_method": true, "net_moment_μB_per_formula_unit": 0.95, "magnetisation_T": 0.034, "site_moments_μB": {"Y1": -0.11, "Y2": 0.24, "Y3": 0.05}, "spin_polarisation_at_fermi_level_percent": -35, "with_spin_orbit": {"sizes_of_spin_moments_μB": {"Y": {"from": 0.0, "to": 0.23}}, "net_spin_moment_μB_per_formula_unit": 0.97}, "without_it_on_the_same_k_points": {"sizes_of_spin_moments_μB": {"Y": {"from": 0.0, "to": 0.24}}, "net_spin_moment_μB_per_formula_unit": 0.97}, "list_of_orders": [{"order": "parallel spins", "energy_meV_per_magnetic_atom": 0}, {"order": "spins opposed in half of the Y2–Y2 pairs at 7.78 Å (0.2 μB on only half of the Y)", "energy_meV_per_magnetic_atom": 23}, {"order": "no moments", "energy_meV_per_magnetic_atom": 57}]}, "ground_state": {"method": "r²SCAN+rVV10", "program": "dft", "energy_above_hull_meV_per_atom": 89}, "notes_on_the_results": {"notes": ["By their coarse meshes of k-points, the list's energies can be several meV off.", "The polarisation is averaged over about 0.1 eV, and is negative since it favours the minority spin.", "This is the lowest state found from seven collinear starts. The list's distances and energies, per magnetic atom, are from rougher runs with fewer k-points, on the structure relaxed from parallel spins. With the two compared states relaxed and with the full k-points, the best other state lies 19.7 meV per magnetic atom higher. Most of the moment lies outside the spheres of the atoms that count as magnetic, so these energies aren't couplings between those atoms' spins. The atoms that count as magnetic here are 1/8 of the Y."]}}